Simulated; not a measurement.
{"formula": "CaPdGa2Ge", "space_group": "I4mm", "property": "relaxed structure and formation energy", "method": {"name": "r²SCAN", "program": "dft", "known_error": "On alloys and other crystals with few anions or none in our tests, it missed measured formation enthalpies by 0.05 eV per atom and volumes by 1.5% on average. Its competing phases and elements may have used any of our builds. Put on one zero, their energies agreed within 0.13 meV per atom in nine of ten, but about one magnetic run in fifty ended in another state."}, "notes": ["A learned potential took the relaxation's first steps, and DFT finished it. No distortion of lower symmetry was looked for, except any that an order of spins or orbitals brings, so the crystal may be unstable against one.", "The hull is built from a list of measured and predicted phases of these elements, in the same method. Most of those were relaxed by a learned potential and then loosely by DFT, which in a few left the potential's cell as it was.", "In our tests the cohesive energies of 22 transition metals missed by 0.4 eV per atom on average, and a compound carries its elements' errors in proportion.", "The states at the Fermi level are averaged over about 0.1 eV.", "Our list of phases has no other structure of this formula, so none was compared."], "values": {"formation_energy_eV_per_atom": -0.639, "energy_above_hull_meV_per_atom": 0, "cohesive_energy_eV_per_atom": 3.79, "band_gap_eV": 0.0, "states_at_fermi_level_per_eV_per_atom": 0.29, "unenhanced_sommerfeld_coefficient_mJ_per_K2_per_mol_of_atoms": 0.69, "density_g_per_cm3": 6.24, "volume_Å3_per_atom": 19.07, "magnetic_order": "none", "dimensions_of_bonding": 3, "is_polar": true, "nearest_neighbours_Å": {"Pd–Ge": 2.51, "Pd–Ga": 2.52, "Ca–Ge": 3.11}, "neighbours": {"Ca": "4 Ge at 3.11 Å, 4 Pd at 3.20 Å and 8 Ga (4 at 3.50 and 4 at 3.51 Å)", "Pd": "1 Ge at 2.51 Å, 4 Ga at 2.52 Å and 4 Ca at 3.20 Å", "Ga": "2 Pd at 2.52 Å, 2 Ge at 2.66 Å, 4 Ga at 2.89 Å and 4 Ca (2 at 3.50 and 2 at 3.51 Å) [distorted cuboctahedron]", "Ge": "1 Pd at 2.51 Å, 4 Ga at 2.66 Å and 4 Ca at 3.11 Å"}, "lowest_mixture_of_other_formulas": [{"formula": "CaGaGe", "space_group": "P6_3/mmc", "share_of_atoms": 0.6, "formation_energy_eV_per_atom": -0.619, "structure_is_from": "the Materials Project"}, {"formula": "PdGa", "space_group": "P2_13", "share_of_atoms": 0.4, "formation_energy_eV_per_atom": -0.656, "structure_is_from": "the Materials Project"}], "energy_above_that_mixture_meV_per_atom": -5}, "structure": {"cell": {"a": 4.092, "c": 11.39}, "sites": [["Ca", "2a", 0, 0, 0], ["Pd", "2a", 0, 0, 0.3801], ["Ga", "4b", 0, 0.5, 0.2504], ["Ge", "2a", 0, 0, 0.6006]], "relaxed_in": "r²SCAN", "before_relaxation": {"source": "a calculated one from the Open Quantum Materials Database", "space_group": "I4mm", "cell": {"a": 4.163, "c": 11.377}, "sites": [["Ca", "2a", 0, 0, 0], ["Pd", "2a", 0, 0, 0.3821], ["Ga", "4b", 0, 0.5, 0.2534], ["Ge", "2a", 0, 0, 0.6028]]}}, "notes_on_the_results": {"notes": ["The formation energy is relative to fcc Ca, fcc Pd (ferromagnetic in r²SCAN, unlike the real metal; the moments lower that metal by about 10 meV per Pd atom), α-Ga and diamond Ge.", "The relaxed crystal is itself among the listed phases, one from OQMD.", "No lower state came from starting with parallel or opposed spins."]}, "run_times": {"relaxation_and_ground_state": ["The learned potential PET-MAD, first guess at the structure, which DFT may not use (5 atoms): 16 s on 4 vCPUs (AMD EPYC).", "r²SCAN single point, 9 runs: from 5 s (5 atoms, 392 k-points, light settings) to 19 s (10 atoms, 200 k-points, spin-polarised, light settings) on 4 vCPUs (AMD EPYC), summing to 91 s.", "r²SCAN single point (10 atoms, 288 k-points, spin-polarised, light settings): 11 s on 16 vCPUs (AMD EPYC).", "r²SCAN relaxation (5 atoms, 400 k-points, 6 steps): 18 s on 4 vCPUs (AMD EPYC).", "r²SCAN single point with band energies (5 atoms, 512 k-points, bands at 187 k-points): 24 s on 4 vCPUs (AMD EPYC).", "Together these used 13 vCPU-minutes."]}}